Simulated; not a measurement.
{"formula": "SnSbAs", "space_group": "Imm2", "property": "Bader charges", "method": {"name": "r²SCAN+rVV10, with Bader's analysis of the density", "program": "our DFT code", "known_error": "In our tests on over 100 crystals, our DFT code's and VASP's mean charges of an element differed by 0.01 e in the median, and by about 0.3 e at most, in perchlorates, where our DFT code's match a calculation with all the electrons."}, "notes": ["Sites are numbered by element in the order of the structure's list, and are given only where an element's atoms differ by 0.05 e or more.", "A Bader charge is not an oxidation state: in a salt it's usually smaller, and in an alloy it also counts how the atoms share the space.", "Our own script averages the atoms' charges, and gives any maximum of the density on a bond between two like atoms of a non-metal or metalloid to those atoms.", "Electrons between the atoms, as in an electride, count as an atom's unless the density has a maximum there.", "The values leave out spin–orbit coupling."], "values": {"mean_charges_e": {"Sn": 0.57, "Sb": 0.05, "As": -0.62}, "charges_of_unlike_sites_e": {"Sb1": 0.35, "Sb2": -0.25}, "mean_basin_volumes_Å3": {"Sn": 24.2, "Sb": 28.6, "As": 26.2}}, "structure": {"cell": {"a": 4.102, "b": 12.245, "c": 6.288}, "sites": [["Sn", "4d", 0, 0.3226, 0], ["Sb", "2a", 0, 0, 0.0316], ["Sb", "2a", 0, 0, 0.5775], ["As", "4d", 0, 0.3327, 0.5702]], "relaxed_in": "r²SCAN+rVV10", "starting_structure": "a calculated one from the Alexandria database"}, "ground_state": {"method": "r²SCAN+rVV10", "program": "our DFT code", "energy_above_hull_meV_per_atom": 44, "magnetic_order": "none"}, "run_times": {"this_property": ["Our DFT code, r²SCAN+rVV10 single point with Bader charges (6 atoms, 540 k-points): 37 s on 4 vCPUs (AMD EPYC)."]}}